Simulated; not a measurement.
{"subject": "Diffusion of one Ru adatom at a close-packed step of W(110)", "series": ["Adatoms at a close-packed step of W(110), in which the adatom changes", "Ru adatoms at a close-packed step of metals' bcc (110) faces, in which the substrate's metal changes"], "substrate": "The cell has W₈₀ and one adatom, in 10.95 × 11.83 Å at 90°, and is 24.8 Å high. It was cut from the bcc crystal (a = 3.162 Å in r²SCAN+rVV10), with close-packed rows along x, and its lowest 40 atoms are held. The slab is the vicinal (5 4 1) face, whose straight steps have no kinks and lie only four or five rows apart. The clean slab was relaxed in each semilocal method, also from one random shake, which found nothing lower by over 0.02 eV. No other reconstruction was tried, whatever the real face does.", "method": {"r²SCAN+rVV10": "Plane-wave PAW in the DFT code, with a cutoff of 450 eV (the middle of a smooth one), 3 × 3 k-points centred on Γ, Gaussian smearing of 0.15 eV extrapolated to zero, and a dipole correction. Spin is collinear, with a free moment. Each site and saddle is converged to 0.03 eV/Å on DFT's own forces, and each saddle's DFT curvature along its path is negative or nearly zero, unless a doubt says otherwise. Forces had an SCF tolerance of 1e-6 eV an atom, which is looser than the default. Each energy had the default, and the program's search for lower electronic states. In a magnetic slab that search keeps the order of the slab's moments.", "PBEsol": "Converged in the same way at its own lattice constant (-0.2%), with a cutoff of 420 eV. Its points began at r²SCAN+rVV10's, and it had no search of its own for other sites or paths.", "RPBE": "Converged in the same way at its own lattice constant (+1.1%), with a cutoff of 420 eV. Its points began at r²SCAN+rVV10's, and it had no search of its own for other sites or paths.", "search": "The learned potential PET-MAD-S v1.6.0 and then PET-OMAD-S v1.0.0, corrected to this case's 32 r²SCAN+rVV10 points, proposed the structures. From 25 unlike places it found 4 sites and traced 5 paths between sites, and 2 exchanges with one surface atom, of which DFT followed the lowest if it came within about 0.6 eV of the hops. Every energy here is DFT's, but which sites a saddle joins, and the stability of each point in other directions, rest on that corrected potential.", "left_out": "The energies have no zero-point or thermal part, and no spin–orbit coupling. The cell is neutral, and the surface has no defects but those named."}, "known_errors": ["Against 5 measured barriers along steps, r²SCAN+rVV10's median error is 35% (0.27 eV), and against 10 measured Ehrlich–Schwoebel barriers it is 0.15 eV (120% of their mean size), with 0.68 eV the worst. PBEsol's are 39% and 136%, and RPBE's 30% and 98%. Always guessing the median measured value would err by 18% and 0.05 eV (44%), so both miss our marks. It was noticed afterwards that one measured descent probably counts from a trap at the step's brink. Counted so, r²SCAN+rVV10's median error falls to 0.10 eV (85%), which still misses. Real steps have kinks, at which descent can be easier. On flat faces, mostly of metals, r²SCAN+rVV10's barriers have a median error of 26% against 87 measurements, which misses our mark of 20%.", "Against 26 measured adsorption energies of metal atoms, nearly all on metals, r²SCAN+rVV10's median error is 26% (0.53 eV; always guessing the measured median gives 15%), and it binds too strongly in 21. That misses our mark of 10%.", "A harder search from other starts, begun on another potential, was made for 7 random cases of this sort (1 slower one had not ended, and may do worse). It changed none of 27 barriers by over 0.03 eV, and 1 more had a value in only one of the searches. Rearranged structures are only met by chance, and it met one over 0.1 eV below the usual search's lowest in none of those cases.", "In 4 random cases at steps, one more layer with a finer k-mesh and more vacuum changed barriers by a mean of 0.02 eV (4% of their mean size) and at most 0.05 eV, and adsorption energies by a mean of 0.01 eV (1% or less of their mean size) and at most 0.01 eV. It changed one case's Ehrlich–Schwoebel barriers by more, from +0.09 to -0.06 eV by a hop, and from -0.07 to -0.16 by exchange. Wider terraces weren't tried. "], "meanings": "An adsorption energy is from the clean slab and the free atom, and is negative where the atom binds. The terrace's hop runs along the step, between the first and second rows behind the edge's own. A barrier for descending counts from the lowest site at the brink, or from the terrace's if the brink has none. An Ehrlich–Schwoebel barrier is the descent's saddle less that of the terrace's hop. In an exchange the adatom takes the place of an atom of the edge, and pushes it out to the step's foot. Exchange on the terrace and along the foot isn't covered, though on some (100) faces it is the terrace's easier move.", "doubts": ["Some of these results are doubtful; see the notes after them."], "energies_eV": {"barrier for hopping on the terrace": {"r²SCAN+rVV10": 0.954, "PBEsol": 0.956, "RPBE": 0.892}, "barrier for hopping along the step's foot": {"r²SCAN+rVV10": 0.693, "PBEsol": 0.706, "RPBE": 0.65}, "barrier for descending by a hop": {"r²SCAN+rVV10": 1.527, "PBEsol": 1.615, "RPBE": 1.402}, "Ehrlich–Schwoebel barrier, by a hop": {"r²SCAN+rVV10": 0.928, "PBEsol": 0.997, "RPBE": 0.822}, "barrier for descending by exchange": {"r²SCAN+rVV10": 1.618, "PBEsol": 1.509, "RPBE": 1.545}, "Ehrlich–Schwoebel barrier, by exchange": {"r²SCAN+rVV10": 1.018, "PBEsol": 0.892, "RPBE": 0.965}, "energy at the step's foot, from the terrace": {"r²SCAN+rVV10": -0.109, "PBEsol": -0.173, "RPBE": 0.004}, "adsorption energy at the step's foot": {"r²SCAN+rVV10": -6.776, "PBEsol": -7.793, "RPBE": -6.198}}, "agreement_between_methods": ["The barrier for hopping along the step's foot spans 0.056 eV among these 3 methods, or 8% of their mean size.", "The adsorption energy at the step's foot spans 1.595 eV among these 3 methods, or 23% of their mean size.", "Of descent by a hop and descent by exchange, descent by a hop is lower in r²SCAN+rVV10 and RPBE, while descent by exchange is lower in PBEsol."], "rates_per_second": {"about": "At 25, 100, 250 and 400 °C, for crossing one copy of that saddle from the site that its barrier counts from, by transition-state theory with no tunnelling or recrossing. Every method takes r²SCAN+rVV10's prefactors, which treat the adatom alone, on a held slab, as a quantum harmonic oscillator. The prefactors haven't been checked against measurements, and an error of 0.1 eV in a barrier changes a rate 49-fold at 25 °C and 5.6-fold at 400 °C.", "hopping on the terrace": {"prefactor": "2.0e12, 1.9e12, 1.9e12, 1.9e12 (from vibrations of 1.7, 4.1 and 7.4 THz at the site, and 3.9 and 6.8 THz across the saddle)", "r²SCAN+rVV10": "1.5e-4, 2.5e-1, 1.3e3, 1.4e5", "PBEsol": "1.4e-4, 2.4e-1, 1.2e3, 1.3e5", "RPBE": "1.6e-3, 1.7e0, 5.0e3, 4.1e5", "fastest_over_slowest": "12, 7.3, 4.1, 3"}, "hopping along the step's foot": {"prefactor": "3.0e12, 3.0e12, 3.0e12, 3.0e12 (from vibrations of 2.2, 3.0 and 6.1 THz at the site, and 2.5 and 5.5 THz across the saddle)", "r²SCAN+rVV10": "5.9e0, 1.3e3, 6.4e5, 2.0e7", "PBEsol": "3.5e0, 8.8e2, 4.8e5, 1.6e7", "RPBE": "3.1e1, 5.0e3, 1.7e6, 4.1e7", "fastest_over_slowest": "8.8, 5.7, 3.5, 2.6"}, "descending by a hop": {"prefactor": "2.3e12, 2.3e12, 2.3e12, 2.3e12 (from vibrations of 1.8, 4.0 and 7.2 THz at the site, and 3.5 and 6.3 THz across the saddle)", "r²SCAN+rVV10": "3.6e-14, 5.5e-9, 4.4e-3, 8.4e0", "PBEsol": "1.2e-15, 3.5e-10, 6.3e-4, 1.8e0", "RPBE": "4.6e-12, 2.7e-7, 7.1e-2, 7.3e1", "fastest_over_slowest": "4.0e3, 7.5e2, 1.1e2, 39"}, "descending by exchange": {"prefactor": "2.0e12, 1.9e12, 1.9e12, 1.9e12 (assumed to be that for hopping on the terrace, so these rates may be tenfold off or more)", "r²SCAN+rVV10": "8.7e-16, 2.7e-10, 5.0e-4, 1.5e0", "PBEsol": "6.1e-14, 8.1e-9, 5.6e-3, 9.8e0", "RPBE": "1.5e-14, 2.6e-9, 2.5e-3, 5.2e0", "fastest_over_slowest": "70, 30, 11, 6.5"}}, "sites_and_saddles_in_r²SCAN+rVV10": {"terrace site": {"nearest_neighbours_A": "1 W at 2.38, 1 W at 2.39, 1 W at 2.82, 1 W at 2.84", "distance_beyond_the_edge's_row_A": -3.75, "height_over_the_edge's_row_A": 1.9, "most_displaced_atom_of_the_slab": "W, by 0.07 Å", "adatom's_Bader_charge_e": -0.64, "adatom's_Hirshfeld_moment_muB": 0.0, "change_in_the_work_function_eV": -0.33, "atoms_around_the_adatom_A": "Ru 0.00 0.00 0.00; W -0.93 -1.59 -1.51; W 0.91 0.96 -1.99; W 1.84 -1.55 -1.48; W -1.85 0.92 -1.95; W -0.04 -0.76 -3.90"}, "saddle on the terrace": {"energy_over_the_terrace_site_eV": 0.954, "nearest_neighbours_A": "2 W at 2.35", "distance_beyond_the_edge's_row_A": -3.76, "height_over_the_edge's_row_A": 1.94, "most_displaced_atom_of_the_slab": "W, by 0.11 Å", "adatom's_Bader_charge_e": -0.55, "adatom's_Hirshfeld_moment_muB": 0.5, "cell's_moment_muB": 0.52, "change_in_the_work_function_eV": -0.28, "adatom's_rough_share_of_the_motion_along_the_path": 0.95, "atoms_around_the_adatom_A": "Ru 0.00 0.00 0.00; W -0.51 0.99 -2.06; W 0.47 -1.68 -1.57; W 2.22 0.90 -2.00; W -2.26 -1.55 -1.53; W 3.20 -1.61 -1.57; W -3.23 0.94 -2.04"}, "site at the brink": {"energy_over_the_terrace_site_eV": 0.354, "nearest_neighbours_A": "1 W at 2.39, 1 W at 2.40, 1 W at 2.76", "distance_beyond_the_edge's_row_A": -1.22, "height_over_the_edge's_row_A": 1.86, "most_displaced_atom_of_the_slab": "W, by 0.08 Å", "adatom's_Bader_charge_e": -0.64, "adatom's_Hirshfeld_moment_muB": 0.0, "change_in_the_work_function_eV": -0.28, "atoms_around_the_adatom_A": "Ru 0.00 0.00 0.00; W 0.99 0.96 -1.95; W -0.86 -1.59 -1.58; W -1.75 0.92 -1.92; W 1.90 -1.51 -1.55; W 0.01 -0.80 -3.87"}, "saddle of the descent by a hop": {"energy_over_the_terrace_site_eV": 1.881, "nearest_neighbours_A": "1 W at 2.36, 1 W at 2.37", "distance_beyond_the_edge's_row_A": 0.86, "height_over_the_edge's_row_A": 1.75, "most_displaced_atom_of_the_slab": "W, by 0.09 Å", "adatom's_Bader_charge_e": -0.43, "adatom's_Hirshfeld_moment_muB": 1.26, "cell's_moment_muB": 1.5, "change_in_the_work_function_eV": -0.22, "adatom's_rough_share_of_the_motion_along_the_path": 0.97, "atoms_around_the_adatom_A": "Ru 0.00 0.00 0.00; W -1.44 0.50 -1.81; W 1.40 0.51 -1.84; W 0.39 2.99 -2.28; W 0.34 -1.29 -3.61; W -0.53 1.27 -4.15"}, "saddle of the descent by exchange": {"energy_over_the_terrace_site_eV": 1.971, "nearest_neighbours_A": "1 W at 2.36, 1 W at 2.54, 1 W at 2.55, 1 W at 2.75", "distance_beyond_the_edge's_row_A": -0.82, "height_over_the_edge's_row_A": 1.3, "most_displaced_atom_of_the_slab": "W, by 1.08 Å, with its neighbours 1 Ru at 2.36, 1 W at 2.45, 1 W at 2.64, 1 W at 2.92 Å", "adatom's_Bader_charge_e": -0.68, "adatom's_Hirshfeld_moment_muB": 0.7, "cell's_moment_muB": 0.74, "change_in_the_work_function_eV": -0.15, "adatom's_rough_share_of_the_motion_along_the_path": 0.31, "atoms_around_the_adatom_A": "Ru 0.00 0.00 0.00; W -0.37 -2.12 -0.96; W 1.38 1.50 -1.52; W -1.43 1.45 -1.53; W 2.31 -1.00 -1.11; W 0.33 -0.36 -3.30; W -3.15 -1.08 -1.15; W -2.37 -0.30 -3.40"}, "site at the step's foot": {"energy_over_the_terrace_site_eV": -0.109, "nearest_neighbours_A": "1 W at 2.41, 1 W at 2.55, 1 W at 2.67, 1 W at 2.86", "distance_beyond_the_edge's_row_A": 2.58, "height_over_the_edge's_row_A": -0.19, "most_displaced_atom_of_the_slab": "W, by 0.09 Å", "adatom's_Bader_charge_e": -0.66, "adatom's_Hirshfeld_moment_muB": -0.02, "change_in_the_work_function_eV": -0.06, "atoms_around_the_adatom_A": "Ru 0.00 0.00 0.00; W 0.94 0.77 -2.08; W -0.92 -1.77 -1.58; W -0.86 2.51 -0.28; W -1.87 0.75 -2.03; W 1.83 -1.75 -1.60; W 1.89 2.54 -0.30; W -0.02 -0.91 -4.01; W -0.01 3.30 -2.58"}, "saddle along the step's foot": {"energy_over_the_terrace_site_eV": 0.584, "nearest_neighbours_A": "1 W at 2.42, 1 W at 2.56, 1 W at 2.58", "distance_beyond_the_edge's_row_A": 2.55, "height_over_the_edge's_row_A": -0.06, "most_displaced_atom_of_the_slab": "W, by 0.12 Å", "adatom's_Bader_charge_e": -0.51, "adatom's_Hirshfeld_moment_muB": 0.95, "cell's_moment_muB": 1.05, "change_in_the_work_function_eV": -0.05, "adatom's_rough_share_of_the_motion_along_the_path": 0.94, "atoms_around_the_adatom_A": "Ru 0.00 0.00 0.00; W -0.41 0.72 -2.27; W 0.55 -1.82 -1.71; W 0.65 2.46 -0.41; W 2.37 0.70 -2.14; W -2.12 2.48 -0.42; W -2.17 -1.82 -1.73; W -3.12 0.69 -2.14; W 3.30 -1.83 -1.77"}}, "clean_surface": {"work_function_eV": {"r²SCAN+rVV10": 4.75, "PBEsol": 4.71, "RPBE": 4.47}, "largest_Hirshfeld_moment_of_an_atom_muB": {"r²SCAN+rVV10": 0.26, "PBEsol": 0.0, "RPBE": 0.0}}, "free_atom": {"moment_muB": {"r²SCAN+rVV10": 4.0, "PBEsol": 4.0, "RPBE": 4.0}}, "notes_on_the_results": {"doubts": ["The clean slab is magnetic in r²SCAN+rVV10 (up to 0.26 μB on an atom), but not in PBEsol and RPBE. That magnetism may be an error of the functional, which its values then carry."]}, "run_times": ["r²SCAN+rVV10 relaxation of a bulk metal in the DFT code (1 atoms): 9 s on 8 vCPUs (AMD EPYC).", "r²SCAN+rVV10 relaxation of a clean slab (80 atoms): 2,432 s on 16 vCPUs (AMD EPYC).", "search for sites and paths on the learned potential PET-MAD-S v1.6.0 (81 atoms): 361 s on 8 vCPUs (AMD EPYC).", "r²SCAN+rVV10 single points that steer the search in the DFT code, 7 runs (81 atoms): 992 to 1,465 s each on 16 vCPUs (AMD EPYC, Intel Xeon).", "search for sites and paths on the learned potential PET-OMAD-S v1.0.0, corrected to the DFT points so far, 3 runs (81 atoms): 92 to 263 s each on 8 vCPUs (AMD EPYC, Intel Xeon).", "r²SCAN+rVV10 points that settle a minimum, and its search for lower states, in the DFT code, 3 runs (81 atoms): 2,090 to 3,341 s each on 16 vCPUs (AMD EPYC, Intel Xeon).", "r²SCAN+rVV10 points that settle a saddle, and its search for lower states, in the DFT code, 4 runs (81 atoms): 1,326 to 2,546 s each on 16 vCPUs (AMD EPYC).", "r²SCAN+rVV10 single point of a clean slab, with the search for lower states, in the DFT code (80 atoms): 2,978 s on 16 vCPUs (AMD EPYC).", "r²SCAN+rVV10 states of a free atom in the DFT code (1 atoms): 40 s on 8 vCPUs (AMD EPYC).", "r²SCAN+rVV10 single points for the adatom's vibrations in the DFT code, 6 runs (81 atoms): 1,054 to 1,546 s each on 16 vCPUs (AMD EPYC, Intel Xeon).", "PBEsol relaxation of a bulk metal in the DFT code (1 atoms): 8 s on 8 vCPUs (AMD EPYC).", "PBEsol relaxation of a clean slab, 2 runs (80 atoms): 50 to 360 s each on 16 vCPUs (AMD EPYC).", "PBEsol single point of a clean slab, with the search for lower states, in the DFT code (80 atoms): 309 s on 16 vCPUs (AMD EPYC).", "PBEsol states of a free atom in the DFT code (1 atoms): 14 s on 8 vCPUs (AMD EPYC).", "PBEsol points that settle a minimum, and its search for lower states, in the DFT code, 3 runs (81 atoms): 374 to 518 s each on 16 vCPUs (AMD EPYC).", "PBEsol points that settle a saddle, and its search for lower states, in the DFT code, 4 runs (81 atoms): 517 to 706 s each on 16 vCPUs (AMD EPYC).", "RPBE relaxation of a bulk metal in the DFT code (1 atoms): 7 s on 8 vCPUs (AMD EPYC).", "RPBE relaxation of a clean slab, 2 runs (80 atoms): 54 to 325 s each on 16 vCPUs (AMD EPYC).", "RPBE single point of a clean slab, with the search for lower states, in the DFT code (80 atoms): 349 s on 16 vCPUs (AMD EPYC).", "RPBE states of a free atom in the DFT code (1 atoms): 16 s on 8 vCPUs (AMD EPYC).", "RPBE points that settle a minimum, and its search for lower states, in the DFT code, 3 runs (81 atoms): 546 to 932 s each on 16 vCPUs (AMD EPYC, Intel Xeon).", "RPBE points that settle a saddle, and its search for lower states, in the DFT code, 4 runs (81 atoms): 604 to 1,159 s each on 16 vCPUs (AMD EPYC)."]}